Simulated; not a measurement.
{"formula": "PbP6N12H4", "space_group": "Fmm2", "property": "refractive index and optical absorption", "method": {"name": "r²SCAN with spin–orbit coupling, by independent particles, with the shift that would give HSE06's gap without the coupling, and without excitons, local fields or phonons", "program": "dft", "known_error": "In our tests it missed 15 measured gaps of compounds of Tl, Pb or Bi by 0.4 eV on average, mostly too low, and eight refractive indices were 4% too high."}, "notes": ["Each transition is smeared by 0.1 eV, which limits how well an onset is placed.", "The remaining notes are on the crystal's structure and ground state.", "The gap in r²SCAN is typically 20 to 30% too narrow, by our tests.", "With spin–orbit coupling a gap in r²SCAN is usually too narrow, so it needn't be nearer the real one than the gap without."], "structure": {"cell": {"a": 8.708, "b": 23.028, "c": 4.949}, "sites": [["Pb", "4a", 0, 0, 0.002], ["P", "8c", 0, 0.2145, 0.4437], ["P", "16e", 0.1633, 0.0984, 0.4918], ["N", "8c", 0, 0.0727, 0.5809], ["N", "8c", 0, 0.2285, 0.125], ["N", "16e", 0.148, 0.1717, 0.5187], ["N", "16e", 0.1993, 0.0788, 0.1858], ["H", "16e", 0.2475, 0.1916, 0.0072]], "relaxed_in": "r²SCAN", "starting_structure": "a guess, made by putting other elements into another crystal's structure, and relaxing or resizing it with learned potentials"}, "values": {"refractive_index_at_long_wavelengths": 2.01, "electronic_permittivity": 4.02, "refractive_index_at_589_nm": 2.05, "refractive_index_at_589_nm_by_polarisation": {"along a": 2.04, "along b": 2.06, "along c": 2.05}, "birefringence_at_long_wavelengths": 0.018, "birefringence_at_589_nm": 0.022, "abbe_number": 33, "onset_of_direct_absorption_at_1_per_μm_eV": 4.32, "onset_above_band_gap_eV": 0.11, "onset_of_direct_absorption_at_10_per_μm_eV": 5.13, "direct_absorption_at_589_nm_per_μm": 0, "efficiency_of_an_ideal_solar_cell_0.5_μm_thick_by_direct_absorption_percent": 0.0}, "ground_state": {"method": "r²SCAN", "program": "dft", "energy_above_hull_meV_per_atom": 0, "magnetic_order": "none"}, "notes_on_the_results": {"notes": ["Every transition is moved up by 0.70 eV, which without the coupling would make the least direct gap 5.08 eV, as in HSE06. The coupling narrows r²SCAN's least direct gap by 0.76 eV, to 3.62 eV, which the shift makes 4.32 eV. It narrows r²SCAN's band gap by 0.71 eV, and the same change turns the 4.92 eV in HSE06 into 4.21 eV.", "All polarisations reach 1 per μm together, at 4.32 eV.", "Up to 11 eV, the mean ε₂, smoothed by 0.1 eV, has peaks of 1.3 at 5.3 eV, 4.2 at 6.9 eV, 5.0 at 7.9 eV and 4.7 at 9.0 eV.", "Without the coupling, by the same functional and shift, absorption would reach 1 per μm at 5.08 eV, which is 0.16 eV above its band gap of 4.92 eV; the spread between polarisations would be 0.26 eV; the index at 589 nm would be 2.03; the Abbe number would be 37.0; a film's efficiency would be 0.0%."]}, "run_times": {"this_property": ["r²SCAN single point (23 atoms, 243 k-points): 10 s on 16 vCPUs (AMD EPYC).", "HSE06 single point (23 atoms, 4×4×4 k-mesh): 23 s on 16 vCPUs (AMD EPYC).", "r²SCAN+SOC single point with band energies (23 atoms, 36 k-points, with a search for the band edges over many further k-points): 16 s on 16 vCPUs (AMD EPYC).", "r²SCAN+SOC single point with independent-particle optics (23 atoms, 120 k-points, 3,240-point k-mesh for the optics, 226 bands): 11 min on 16 vCPUs (AMD EPYC).", "r²SCAN single point with independent-particle optics (23 atoms, 120 k-points, 3,240-point k-mesh for the optics, 113 bands): 2.0 min on 16 vCPUs (AMD EPYC).", "r²SCAN single point with independent-particle optics (23 atoms, 72 k-points, 113 bands, k·p interpolation between the k-points): 47 s on 4 vCPUs (AMD EPYC).", "Together these used 3.7 vCPU-hours."]}}